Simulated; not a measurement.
{"formula": "In3AsP2", "space_group": "Cc", "property": "point defect", "of": {"defect": "P vacancy", "site": ["P", "4a", 0.3825, 0.417, 0.1282]}, "method": {"name": "r²SCAN+rVV10 supercell at one k-point, searched from several starting structures in PBEsol, corrected for its size, and set against HSE06's band edges", "program": "VASP 6.6.1, with our DFT code for the band edges and the permittivity, and pydefect 0.10.1 for the correction", "known_error": "Seven anion vacancies' levels were 0.6 eV from measured ones on average; formation energies were 0.5 eV off for Schottky and Frenkel pairs, nearly all in halides, and a like calculation of neutral oxygen vacancies was 0.8 eV off."}, "caution": "Some of these results are doubtful; see the notes after them.", "values": {"host_band_gap_eV": 1.07, "stable_charges": [1, -1], "further_charges_may_be_stable": true, "transition_levels": [{"charges": "+1/-1", "above_valence_band_eV": 0.73, "below_conduction_band_eV": 0.33}], "formation_energy_with_fermi_level_at_valence_band_top_eV": {"+3": 1.43, "+2": 1.77, "+1": 1.32, "0": 2.1, "-1": 2.79, "-2": 4.34}, "formation_energy_with_fermi_level_in_mid_gap_eV": 1.85, "growth_for_these_energies": {"favours_the_defect": "most", "chemical_potentials_from_elements_at_0_K_eV": {"P": -0.7}, "in_equilibrium_with": ["elemental In", "solid InAs from the Materials Project"]}, "opposite_growth": {"chemical_potentials_from_elements_at_0_K_eV": {"P": 0.0}, "in_equilibrium_with": ["elemental P"], "adds_to_formation_energy_eV": 0.71}, "capture_of_a_carrier": {"charge_before": -1, "captures": "hole", "zero_phonon_line_eV": 0.68, "relaxation_energy_eV": 0.25, "mean_phonon_energy_meV": 13, "huang_rhys_factor": 19.2, "classical_barrier_to_nonradiative_capture_eV": 0.19, "emission_peak_if_radiative_eV": 0.43, "emission_width_at_300_K_eV": 0.27}}, "structure": {"cell": {"a": 7.286, "b": 12.624, "c": 7.284, "beta": 109.45}, "sites": [["In", "4a", 0, 0.083, 0], ["In", "4a", 0.0097, 0.2459, 0.5008], ["In", "4a", 0.0118, 0.4124, 0.0086], ["As", "4a", 0.3821, 0.0842, 0.1275], ["P", "4a", 0.3819, 0.2517, 0.6285], ["P", "4a", 0.3825, 0.417, 0.1282]], "relaxed_in": "r²SCAN+rVV10", "starting_structure": "a calculated one from the Alexandria database"}, "ground_state": {"method": "r²SCAN+rVV10", "program": "our DFT code", "energy_above_hull_meV_per_atom": 2, "magnetic_order": "none"}, "notes_on_the_results": {"notes": ["Charges from +3 to −3 were calculated, in a supercell of 48 atoms whose images lie 11.1 Å apart. There, at one mean-value k-point, away from Γ, VASP relaxed 23 defect structures with PBEsol, and then, with r²SCAN+rVV10, the best at each charge that the defect held. A relaxation stops, often at its first step in the second functional, once it is predicted to gain under 4 meV more in the first or 8 meV in the second, and that gain is counted. One that runs out of steps may have up to 50 meV left. The size correction (after Kumagai and Oba) uses a static permittivity of 13.4. Of two sites it is on the one that is lowest at a charge of +3, by 0.02 eV in PBEsol. Its other charges were started only there, and on another site its levels may differ.", "Aligned by the mean electrostatic potential, HSE06's valence-band top lies 0.20 eV below r²SCAN+rVV10's, and its conduction-band bottom 0.13 eV above r²SCAN+rVV10's, whose gap is 0.74 eV with the supercell's settings. Unless it is said below, a deep level stays put while those edges move, so its depth changes by that edge's shift.", "The level (+1/−1) takes more than one electron at once, but there the charge 0 lies 0.05 eV higher, so near that a negative U isn't shown.", "At a charge of +1, its 4 nearest In (at first 2.55 Å away) move by up to 0.3 Å outwards and 0.5 Å inwards. At a charge of −1, its 4 nearest In (at first 2.55 Å away) move by 0.2 to 0.5 Å inwards.", "At a charge of +3 it or the atoms near it can rearrange, but the best such structure that was found misses being stable by 0.12 eV where it comes nearest: its 4 nearest In (at first 2.55 Å away) move about 0.5 Å outwards.", "These energies put the crystal 2 meV per atom above its competing phases of other formulas, which is within the functional's error, so it is taken as level with them, which narrows the chemical potentials' range or fixes them.", "At a charge of −1 the defect can capture a hole from the valence-band top, which frees 0.68 eV. The atoms then move, by 7.6 amu^½ Å in mass-weighted distance, and give 0.25 eV to phonons, so the emission peaks at 0.43 eV. Of that relaxation, 0.03 eV is the correction for the cell's size, mostly for the ions' polarisation beyond it. The motion and its forces are only those within the cell. By the forces that set off that motion, the phonons' mean energy is 13 meV, and so the Huang–Rhys factor is 19. That makes the band 0.13 eV wide at half its height in the cold, and 0.27 eV at 300 K. The two states' parabolas cross 0.19 eV up, which is the classical barrier to capture without light. Any error in HSE06's gap passes into these energies. This capture is at the level (0/−1), 0.68 eV above the valence-band top and 0.39 eV below the conduction-band bottom. That isn't among the levels above, since the state at a charge of 0 misses being stable by 0.05 eV where it comes nearest. In that state, with one unpaired electron and 47% of the atoms' spin on two In, its 4 nearest In (at first 2.55 Å away) move by 0.2 to 0.6 Å inwards. Stiff modes rule the phonons' mean energy, so the Huang–Rhys factor is a lower bound. In our tests in GaN, this method's emission peaks were 0.15 to 0.9 eV too low.", "With the Fermi level at the valence-band top, the formation energy is 5.94 eV at a charge of −3. By these runs that charge is never stable, and in a larger cell the defect may not keep it.", "At a charge of +2, where it isn't stable, the last carriers may be the band's own, which only so small a cell holds near the defect.", "The remaining notes are on the crystal's structure and ground state.", "At its size, the gap in r²SCAN+rVV10 is typically 20 to 40% too narrow, by our tests, and can be under half the real one."]}, "run_times": {"this_property": ["Our DFT code, r²SCAN single point, 2 runs (12 atoms): 7 s (36 k-points) and 27 s (5×5×5 k-mesh) on 4 vCPUs.", "Our DFT code, r²SCAN single point with band energies, 2 runs (12 atoms): 12 s (4×4×4 k-mesh, bands at 4 k-points) and 39 s (80 k-points, bands at 129 k-points) on 4 vCPUs.", "Our DFT code, r²SCAN single point with band energies (12 atoms, 80 k-points, bands at 5 k-points): 8 s on 16 vCPUs (Intel Xeon).", "Our DFT code, HSE06 single point (12 atoms, 60 k-points): 3.5 min on 16 vCPUs (Intel Xeon).", "Our DFT code, r²SCAN DFPT Γ-point phonons, permittivity and Born charges with their ground state (12 atoms, 5×5×5 k-mesh, further k-points of its own for the field's response): 2.0 min on 16 vCPUs (AMD EPYC).", "pydefect, finite-size charge corrections, 27 runs: 2 to 3 s each on 4 vCPUs (AMD EPYC), summing to 70 s.", "Its runs, timed or not, include those on the perfect crystal, and any on an element, but not those behind its hull of competing phases."]}}